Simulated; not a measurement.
{"title": "Cl(g) + H* → HCl(g), at a surface Si atom on H-covered Si(001)-2×1", "sort": "abstraction by a radical", "process": "epitaxy on Si from the vapour, or its doping, pretreatment or contamination", "equation": "Cl(g) + H* → HCl(g)", "surface": "H-covered Si(001)-2×1: rows of dimers, eight to a cell. Each dangling bond bears H. The site is a surface Si atom. In the equation, * marks a group on the surface.", "molecules": ["atomic chlorine"], "series": [{"series": "abstraction by a radical, as the reaction changes (crystal: Si; face: (001)-2×1; cover of the other sites: H; at a surface Si atom)", "what_changes": "the reaction", "here": "Cl(g) + H* → HCl(g)"}, {"series": "abstraction by a radical, as the crystal changes (reaction: Cl(g) + H* → HCl(g); face: (001)-2×1; cover of the other sites: H)", "what_changes": "the crystal", "here": "Si, at a surface Si atom"}, {"series": "abstraction by a radical, as the face changes (reaction: Cl(g) + H* → HCl(g); crystal: Si; cover of the other sites: H)", "what_changes": "the face", "here": "(001)-2×1, at a surface Si atom"}, {"series": "abstraction by a radical, as the site's atoms change (reaction: Cl(g) + H* → HCl(g); crystal: Si; face: (001)-2×1; cover of the other sites: H)", "what_changes": "the site's atoms", "here": "at a surface Si atom"}], "method": {"slab": "The slab has 7 atomic layers, and was built at the bulk's r²SCAN+rVV10 lattice constants. Its lowest two layers are held, as is the underside's ending of H. The top's reconstruction and cover were chosen, and weren't tested against others. For this record DFT relaxed all but the 64 held atoms of the slab's 160 (Si₁₁₂H₄₈), in a periodic cell of 15.37 by 15.37 Å at 90° (2.36 nm²) that is 25 Å high.", "dft": "Plane-wave PAW DFT in our DFT code, with a cutoff of 510 eV (around which the plane waves fade out), the single k-point (0.25, 0.25), Gaussian smearing of 0.02 eV and a dipole correction. Each gas is one molecule in a box, at the same cutoff. Structures were converged on r²SCAN+rVV10's own forces, to 0.03 eV/Å unless a doubt says otherwise, by our optimiser, in which a learned potential only chooses the next point. Each energy is then a single point with a search for lower electronic states, magnetic ones included. The values in HSE06-D3(BJ), rev-vdW-DF2 and RPBE are such single points on r²SCAN+rVV10's structures, and not those methods' own minima or saddles. RPBE has no dispersion term, so can put a state that dispersion binds, as it does a large adsorbed molecule, far too high.", "search": "Paths were searched with the potential PET-MAD (PET-MAD-S 1.6, learned from r²SCAN without spin), with D3(BJ) added. From 1 choice of reacting atoms it relaxed 96 poses with the bonds half made, tried to climb from 2 of them to saddles, and drove the bonds from 10 other starts, and found 11 paths, repeats included. One of the lowest paths was then tried in DFT. A lower path, or another reaction altogether, may exist. Any barrier between the gas and the path's start wasn't searched for in DFT.", "clusters": "A value “on a cluster” is the slab's in HSE06-D3(BJ), plus the named method's less HSE06-D3(BJ)'s on H26ClSi14, which is cut from each structure around the reacting atoms, with H on its 20 cut bonds. A gas is its own cluster. Those runs are our DFT code's, all-electron and scalar-relativistic, with the functionals in x2c-TZVPPall with added diffuse functions, and with no counterpoise correction. Whatever the cluster leaves out, such as most of a molecule's binding by dispersion, stays the hybrid's. As a test of the cut, the change from r²SCAN+rVV10 to HSE06-D3(BJ) in the reaction energy differs by 0.05 eV between cluster and slab, or 5% of that value.", "zero_point_terms": "They are harmonic, from the vibrations of 7 atoms at and around the reacting bonds, with all the others held. Each is for r²SCAN+rVV10's own states, and needn't suit a method whose value is between others. ", "warnings": "The optimiser's points go through the program's interface for dynamics, which can warn of a trajectory's energy whenever the search jumps to an unrelated structure. A real change of electronic state at a given structure shows against its single point, and is then listed as a doubt."}, "known_errors": ["This sort of step missed our check against measurements. Against 3 measured activation energies for an H atom to take hydrogen from silicon or diamond, with zero-point terms added and the lowest of our mechanisms for each, r²SCAN+rVV10 was off by 0.15 eV on average (131% of their mean size), and too low in each. Most of that error is diamond's, as silicon has almost no barrier.", "In 94 random steps of this kind, a second search with two to four times the tries found a path more than 0.1 eV lower, or one with no barrier, in 6, where barriers averaged 1.0 eV. Six slower ones hadn't ended, and neither search can find a mechanism that wasn't among its routes.", "On our structures, mostly of non-metals, VASP's single points repeated 133 of r²SCAN+rVV10's barriers to 0.008 eV on average (1% of their mean size), and 159 reaction energies to 0.012 eV (1%). A finer k-mesh moved such values by under 0.01 eV on average (under 1%), and by 0.17 eV at most.", "Energies are electronic ones, extrapolated to no smearing, with no zero-point, thermal or entropy terms and no spin–orbit coupling. They hold for this slab and coverage, and the slab's size wasn't varied for this case."], "doubts": ["Some of these results are doubtful; see the notes after them."], "reacting_bonds": {"site_and_mechanism": "the radical bonds to the H atom", "bonds_to_form": ["Cl161–H159"], "bonds_to_break": ["Si11–H159"]}, "outcome": "No barrier was found along this path. DFT followed it downhill to the reacted state. It starts 0.38 eV below the reactants apart, with the gas's nearest atom 3.0 Å from one of the surface's. The gas can also stay whole, as the adsorbed complex, and the barrier from that is unknown. The path's largest rise is from the path's end to the products apart.", "values": [{"quantity": "barrier from the path's start to its end", "definition": "No saddle was found, in r²SCAN+rVV10. The other methods didn't test that.", "eV": {"r²SCAN+rVV10": 0.0}}, {"quantity": "largest rise", "definition": "Each method's own largest rise from one state to a later one, between the reactants and the products, among the states that it calculated, but for the adsorbed complex. In r²SCAN+rVV10 it's from the path's end to the products apart.", "eV": {"r²SCAN+rVV10": 0.22, "HSE06-D3(BJ)": 0.27, "rev-vdW-DF2": 0.24, "RPBE": 0.0, "ωB97M-V on a cluster": 0.17}, "agreement": "The slab's 3 methods with dispersion span 0.05 eV, or 23% of r²SCAN+rVV10's value.", "zero_point_term_to_add_eV": {"r²SCAN+rVV10": -0.02}}, {"quantity": "adsorption energy, with the surface already a radical", "definition": "The energy of the adsorbed complex less that of the reactants apart. In that state the surface already has unpaired spins, so the gas isn't merely adsorbed. Only places near the reacting sites were searched.", "eV": {"r²SCAN+rVV10": -1.78, "HSE06-D3(BJ)": -1.79, "rev-vdW-DF2": -1.81, "RPBE": -1.28, "ωB97M-V on a cluster": -1.75}, "agreement": "The slab's 3 methods with dispersion agree on the sign, and span 0.03 eV, or 2% of r²SCAN+rVV10's value. RPBE, without dispersion, has the same sign as r²SCAN+rVV10.", "zero_point_term_to_add_eV": {"r²SCAN+rVV10": 0.04}}, {"quantity": "reaction energy", "definition": "The energy of the products apart less that of the reactants apart. It's negative where the step releases energy. The surface after was relaxed from this path's end, and may not be in its lowest form.", "eV": {"r²SCAN+rVV10": -1.1, "HSE06-D3(BJ)": -1.11, "rev-vdW-DF2": -1.13, "RPBE": -1.13, "ωB97M-V on a cluster": -0.99}, "agreement": "The slab's 3 methods with dispersion agree on the sign, and span 0.03 eV, or 3% of r²SCAN+rVV10's value. RPBE, without dispersion, has the same sign as r²SCAN+rVV10.", "zero_point_term_to_add_eV": {"r²SCAN+rVV10": -0.03}}, {"quantity": "reaction energy before anything leaves", "definition": "The energy of the path's end less that of the reactants apart.", "eV": {"r²SCAN+rVV10": -1.32, "HSE06-D3(BJ)": -1.38, "rev-vdW-DF2": -1.36, "RPBE": -1.11, "ωB97M-V on a cluster": -1.16}, "agreement": "The slab's 3 methods with dispersion agree on the sign, and span 0.06 eV, or 5% of r²SCAN+rVV10's value. RPBE, without dispersion, has the same sign as r²SCAN+rVV10.", "zero_point_term_to_add_eV": {"r²SCAN+rVV10": -0.01}}, {"quantity": "desorption energy of what leaves", "definition": "The energy of the products apart less that of the path's end. It includes the surface's relaxation afterwards, and no barrier to it was searched for.", "eV": {"r²SCAN+rVV10": 0.22, "HSE06-D3(BJ)": 0.27, "rev-vdW-DF2": 0.24, "RPBE": -0.03, "ωB97M-V on a cluster": 0.17}, "agreement": "The slab's 3 methods with dispersion agree on the sign, and span 0.05 eV, or 23% of r²SCAN+rVV10's value.", "zero_point_term_to_add_eV": {"r²SCAN+rVV10": -0.02}}], "notes": ["DFT's first path had no barrier, and ended on the surface, before anything left, at -1.32 eV from the reactants apart in r²SCAN+rVV10. It then tried the proposed paths whose products the potential put lower. That gave a path whose saddles and end reach -0.92 eV, and whose last energy, with any further reactions, is -1.10 eV. It was less sound or not clearly better, so this record gives the first. The first's last energy is -1.10 eV.", "HSE06-D3(BJ)'s values, and those on a cluster that build on them, are less sure, since the program warned of the adsorbed complex (dispersion reference change)."], "states": {"about": "All of these are r²SCAN+rVV10's, unless a key names another method. An atom's number is its place in the cell, and a bonded neighbour is any atom within about 1.3 times the sum of the covalent radii, which at a saddle can be a mere contact. Energies count from the surface before the step, with any arriving gas far away. Stiff vibrations are the harmonic ones above 1300 cm⁻¹, of the atoms around the reacting bonds alone. Bader's charges are left out where their basins were doubtful, and on a slab with covalent bonds between like atoms, where their signs can mislead. Löwdin's are on another scale, and are too positive by the electrons that their orbitals miss, as their mean shows. Atoms' moments are Hirshfeld's. A slab's gap and edges are those of the whole thin slab at its k-points, surface states and underside included, so they aren't the material's own. Those points omit Γ, so they can overstate even the slab's gap, and serve only to compare states. Where a molecule has no bound empty level, its LUMO is a state of its box. The dipole is the whole cell's, and is positive where its positive end is on top.", "in_order": [{"state": "the surface before the step", "is": "a minimum", "lengths_Å": {"Si11–H159": 1.49}, "stiff_vibrations_per_cm": [2154, 2161], "bonded_neighbours_Å": {"Si11": "H159 1.49, Si27 2.36, Si23 2.36, Si12 2.41", "H159": "Si11 1.49"}, "loewdin_charges_e": {"Si11": 0.15, "H159": -0.04, "mean of all atoms": 0.04}, "gap_eV": {"r²SCAN+rVV10": 1.98, "HSE06-D3(BJ)": 2.43}, "band_edges_from_the_vacuum_eV": {"r²SCAN+rVV10": {"highest_filled": -5.37, "lowest_empty": -3.4}, "HSE06-D3(BJ)": {"highest_filled": -5.62, "lowest_empty": -3.19}}, "dipole_e_Å": 0.21}, {"state": "the arriving gas", "is": "an atom of Cl", "bonded_neighbours_Å": {"Cl161": "none"}, "loewdin_charges_e": {"Cl161": 0.01, "mean of all atoms": 0.01}, "moments_muB": {"molecule": 1.0, "Cl161": 1.0}}, {"state": "the adsorbed complex", "is": "a minimum off the path, the lowest that was found with the gas whole, which may lie at another site", "energy_eV": -1.78, "lengths_Å": {"Cl161–Si22": 2.16, "Cl161–Si23": 3.24}, "stiff_vibrations_per_cm": [2157, 2180], "bonded_neighbours_Å": {"Si22": "Cl161 2.16, Si6 2.37, Si10 2.37, Si38 2.43", "Si23": "Si39 2.34, Si7 2.35, Si11 2.35, Si38 2.39", "Cl161": "Si22 2.16"}, "loewdin_charges_e": {"Si22": 0.29, "Si23": 0.04, "Cl161": -0.28, "mean of all atoms": 0.04}, "moments_muB": {"cell": 1.0, "Si37": 0.41}, "gap_eV": {"r²SCAN+rVV10": 0.87, "HSE06-D3(BJ)": 1.18}, "dipole_e_Å": 0.03, "other_bonds_since_the_reactants": "Si22–Cl161 formed, and Si22–Si37 parted"}, {"state": "the path's start", "is": "no minimum, but the point from which DFT's free relaxation began, as the potential's search placed it", "energy_eV": -0.38, "lengths_Å": {"Cl161–H159": 2.96, "Si11–H159": 1.5}}, {"state": "the path's end", "is": "a minimum", "energy_eV": -1.32, "lengths_Å": {"Cl161–H159": 1.32, "Si11–H159": 2.34}, "stiff_vibrations_per_cm": [2165, 2395], "bonded_neighbours_Å": {"Si11": "Si23 2.34, Si27 2.34, Si12 2.39", "H159": "Cl161 1.32", "Cl161": "H159 1.32"}, "loewdin_charges_e": {"Si11": 0.02, "H159": 0.21, "Cl161": -0.21, "mean of all atoms": 0.04}, "moments_muB": {"cell": 1.0, "Si11": 0.49}, "gap_eV": {"r²SCAN+rVV10": 1.11, "HSE06-D3(BJ)": 1.43}, "dipole_e_Å": 0.01}, {"state": "the surface after the step", "is": "a minimum", "stiff_vibrations_per_cm": [2160], "bonded_neighbours_Å": {"Si11": "Si23 2.34, Si27 2.34, Si12 2.40"}, "loewdin_charges_e": {"Si11": 0.03, "mean of all atoms": 0.04}, "moments_muB": {"cell": 1.0, "Si11": 0.6}, "gap_eV": {"r²SCAN+rVV10": 1.24, "HSE06-D3(BJ)": 1.56}, "band_edges_from_the_vacuum_eV": {"r²SCAN+rVV10": {"highest_filled": -5.13, "lowest_empty": -3.89}, "HSE06-D3(BJ)": {"highest_filled": -5.31, "lowest_empty": -3.75}}, "dipole_e_Å": 0.2}, {"state": "the leaving gas", "is": "a molecule of HCl", "lengths_Å": {"Cl161–H159": 1.28}, "stiff_vibrations_per_cm": [2970], "bonded_neighbours_Å": {"H159": "Cl161 1.28", "Cl161": "H159 1.28"}, "loewdin_charges_e": {"H159": 0.28, "Cl161": -0.19, "mean of all atoms": 0.05}, "homo_lumo_gap_eV": {"r²SCAN+rVV10": 7.77, "HSE06-D3(BJ)": 8.29}}]}, "structures": {"about": "Positions in Å of the reacting groups and the atoms that hold them, with the vacuum along +z. The slab is periodic in its plane, so two bonded atoms may be printed a cell apart. The minima and saddles are r²SCAN+rVV10's.", "the path's start": "Si11 8.40 7.69 15.02; Si12 10.81 7.69 15.01; Si23 7.80 5.77 13.78; Si27 7.80 9.60 13.78; H159 7.86 7.69 16.42; Cl161 7.75 7.74 19.37", "the path's end": "Si11 8.45 7.69 14.88; Si12 10.84 7.69 14.98; Si23 7.78 5.75 13.76; Si27 7.79 9.63 13.75; H159 7.15 8.41 16.69; Cl161 6.24 8.94 17.48"}, "notes_on_the_results": {"doubts": ["In the adsorbed complex the surface's own atoms have moments of 0.9 μB in all, where they had almost none. So an electron has already passed, or a bond has opened, and any value that counts from that state isn't from the unreacted gas.", "By the adsorbed complex, Si22–Si37 parted too. The equation doesn't show that, and the energies include it."]}, "run_times": ["relaxations with the learned potential PET-MAD and D3(BJ) (160 atoms): 26 s on 8 vCPUs (AMD EPYC).", "search for the step's paths with the learned potential PET-MAD and D3(BJ) (161 atoms): 558 s on 16 vCPUs (AMD EPYC).", "r²SCAN+rVV10 relaxation in our DFT code, with the learned potential PET-MAD choosing the steps, 5 runs (159 to 161 atoms): 40 to 393 s each on 16 vCPUs (AMD EPYC, Intel Xeon).", "r²SCAN+rVV10 single point in our DFT code, with a search for lower electronic states, 10 runs (159 to 161 atoms): 107 to 612 s each on 16 vCPUs (AMD EPYC, Intel Xeon).", "r²SCAN+rVV10 relaxation of a molecule in our DFT code, with the learned potential PET-MAD choosing the steps, 3 runs (1 to 2 atoms): 10 to 79 s each on 8 vCPUs (AMD EPYC, Intel Xeon).", "r²SCAN+rVV10 single point of a molecule in our DFT code, with a search for lower electronic states, 3 runs (1 to 2 atoms): 14 to 112 s each on 8 vCPUs (AMD EPYC).", "r²SCAN+rVV10 search for saddles and their ends in our DFT code, with the learned potential PET-MAD choosing the steps, 2 runs (161 atoms): 1,132 to 4,032 s each on 16 vCPUs (AMD EPYC, Intel Xeon).", "rev-vdW-DF2 single point of a molecule in our DFT code, with a search for lower electronic states, 3 runs (1 to 2 atoms): 10 to 89 s each on 8 vCPUs (AMD EPYC).", "RPBE single point of a molecule in our DFT code, with a search for lower electronic states, 3 runs (1 to 2 atoms): 7 to 29 s each on 8 vCPUs (AMD EPYC).", "HSE06-D3(BJ) single point of a molecule in our DFT code, with a search for lower electronic states, 3 runs (1 to 2 atoms): 11 to 28 s each on 8 vCPUs (AMD EPYC).", "rev-vdW-DF2 single point in our DFT code, with a search for lower electronic states, 2 runs (160 to 161 atoms): 52 to 139 s each on 16 vCPUs (AMD EPYC).", "RPBE single point in our DFT code, with a search for lower electronic states, 2 runs (160 to 161 atoms): 42 to 201 s each on 16 vCPUs (AMD EPYC, Intel Xeon).", "HSE06-D3(BJ) single point in our DFT code, with a search for lower electronic states (160 atoms): 21 s on one H200.", "rev-vdW-DF2 single points on 3 structures in our DFT code, with a search for lower electronic states (161 atoms): 244 s on 16 vCPUs (AMD EPYC).", "RPBE single points on 3 structures in our DFT code, with a search for lower electronic states (161 atoms): 330 s on 16 vCPUs (AMD EPYC).", "HSE06-D3(BJ) single points on 3 structures in our DFT code, with a search for lower electronic states (161 atoms): 62 s on one H200.", "r²SCAN+rVV10 force constants by finite differences in our DFT code, 8 runs (159 to 161 atoms): 325 to 1,680 s each on 16 vCPUs (AMD EPYC, Intel Xeon, Intel Xeon 6975P-C).", "r²SCAN+rVV10 force constants by finite differences in our DFT code, 3 runs (1 to 2 atoms): 23 to 75 s each on 8 vCPUs (AMD EPYC).", "rev-vdW-DF2 single points on 4 structures in our DFT code, with a search for lower electronic states (161 atoms): 652 s on 16 vCPUs (AMD EPYC).", "RPBE single points on 4 structures in our DFT code, with a search for lower electronic states (161 atoms): 411 s on 16 vCPUs (AMD EPYC).", "HSE06-D3(BJ) single points on 4 structures in our DFT code, with a search for lower electronic states (161 atoms): 2,863 s on 16 vCPUs (AMD EPYC).", "HSE06-D3(BJ) single point in our DFT code, with a search for lower electronic states (161 atoms): 751 s on 16 vCPUs (AMD EPYC).", "single points of a molecule or a capped cluster in HSE06-D3(BJ), ωB97M-V, r²SCAN+rVV10, in a triple-zeta basis, in our DFT code, 6 runs (1 to 41 atoms): 4 to 305 s each on 8 vCPUs (AMD EPYC, AMD EPYC 9755)."]}